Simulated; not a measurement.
{"formula": "Ba2V3O8(OH)", "space_group": "P2_1/m", "property": "altermagnetism and spin splitting", "method": {"name": "r²SCAN+U (U = 1 eV on V)", "program": "dft", "known_error": "Its classing of a given order agreed with a second analysis for all 137 antiferromagnets in our tests, and r²SCAN overstated the largest splitting by 40% in the one metal that we set against photoemission (Yang et al., arXiv:2405.12575)."}, "notes": ["These values belong to the calculated collinear order, which may well not be the real one, and another order would have others.", "A mean splitting is over a k-mesh with points where symmetry allows no splitting, which in our tests made it typically 5% too low, and can hide most of a small one.", "The remaining notes are on the crystal's structure and ground state.", "In our tests on oxides, the gap in r²SCAN with a U missed measured ones by 0.5 eV on average, and was about as often too wide as too narrow.", "r²SCAN+U can choose the wrong magnetic order, or give one to a crystal that really has none."], "values": {"is_altermagnet": true, "largest_spin_moment_within_a_sphere_μB": 1.52, "wave_type": "d", "mean_splitting_in_the_top_1_eV_of_filled_states_eV": 0.002, "mean_splitting_in_the_bottom_1_eV_of_empty_states_eV": 0.01, "largest_splitting_in_those_filled_states_eV": 0.008, "is_clearly_below_other_sorts_of_order": false, "best_other_order_less_best_altermagnet_meV_per_magnetic_atom": 0.0}, "structure": {"cell": {"a": 7.887, "b": 6.154, "c": 9.18, "beta": 112.9}, "sites": [["Ba", "2e", 0.2624, 0.25, 0.7546], ["Ba", "2e", 0.6778, 0.25, 0.5878], ["V", "2a", 0, 0, 0], ["V", "2e", 0.0484, 0.25, 0.3339], ["V", "2e", 0.4361, 0.25, 0.1711], ["O", "2e", 0.1934, 0.25, 0.0483], ["O", "2e", 0.2699, 0.25, 0.4577], ["O", "2e", 0.5516, 0.25, 0.0507], ["O", "2e", 0.8243, 0.25, 0.9357], ["O", "2e", 0.9228, 0.25, 0.4447], ["O", "4f", 0.0071, 0.0125, 0.2189], ["O", "4f", 0.498, 0.03, 0.2909], ["H", "2e", 0.7229, 0.25, 0.9731]], "relaxed_in": "r²SCAN+U (U = 1 eV on V)", "starting_structure": "a measured one from the Crystallography Open Database"}, "ground_state": {"method": "r²SCAN+U", "program": "dft", "energy_above_hull_meV_per_atom": 0, "magnetic_order": "antiferromagnetic"}, "notes_on_the_results": {"notes": ["In the calculated order, spins are opposed in all of the V1–V1 pairs at 3.08 Å. An element's sites are numbered as they come in the structure. The real crystal's pattern can be another.", "It is an altermagnet, of d-wave type. No translation or inversion takes one spin's atoms to the other's, but a twofold screw rotation does. So the two spins' bands are split, with a sign that changes across two surfaces through Γ. Of the orders that were searched, the best that isn't an altermagnet lies within 0.5 meV per magnetic atom of it, which is too close to rank. That compares the best order of each sort on the structure and k-points of the search's rougher runs, and so leaves out what each gains by relaxing. The two oppose about the same shares of the near pairs of spins, so a list of orders by those shares may show them as one. An order that alternates from cell to cell is no altermagnet. For each of the 7 distinct ways to double the cell, the one that is most like this order was also run, with no atom moved from this order's own relaxed structure. The lowest of those, which alternates across the (1 0 −1) planes, lies within 0.5 meV per magnetic atom of it, which is too close to rank. The energy that is given for the best other order counts the lowest of the doubled cells too.", "The splittings leave out spin–orbit coupling, and are between each band and the same band of the other spin at its k-point. The largest splitting found in the top 1 eV of the filled states is 0.008 eV, between −0.30 and −0.29 eV from the valence top, at a point near k = (0.12, 0.25, 0.12). Bands are paired in order of energy, which understates a splitting where they cross. Here k is in the reciprocal axes of the conventional cell."]}, "run_times": {"this_property": ["r²SCAN+U single point, 8 runs (spin-polarised): from 30 s (30 atoms, 64 k-points) to 1.8 min (60 atoms, 32 k-points) on 16 vCPUs (AMD EPYC), summing to 9.9 min."]}}